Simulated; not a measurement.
{"formula": "Y4Ni3Ga16", "space_group": "P4/mmm", "property": "plasma frequency and Fermi velocity", "method": {"name": "r²SCAN", "program": "The DFT code and BoltzTraP2 26.3.1", "known_error": "In our tests on 28 metals, its plasma frequencies missed the measured ones by 13% in the median and were mostly too high, most of all in the magnets Fe and FeSn, at 1.7 and 2.6 times the measured."}, "notes": ["BoltzTraP2 interpolated the bands from 2312 irreducible k-points. The sums over the Fermi surface are at 300 K, without spin–orbit coupling. The plasma frequency is Drude's, unscreened. All electrons are taken to have one mean free path λ, which isn't calculated. Correlations that make electrons heavier are left out."], "values": {"plasma_frequency_eV": 3.6, "rms_fermi_velocity_1e5_m_per_s": 5.46, "resistivity_times_mean_free_path_1e-16_ohm_m2": 23.0, "lowest_plasma_frequency_eV": 2.28, "highest_plasma_frequency_eV": 4.1, "resistivity_times_mean_free_path_along_best_axis_1e-16_ohm_m2": 18.1, "resistivity_times_mean_free_path_along_worst_axis_1e-16_ohm_m2": 49.2}, "structure": {"cell": {"a": 6.024, "c": 10.949}, "sites": [["Y", "4i", 0, 0.5, 0.1928], ["Ni", "1a", 0, 0, 0], ["Ni", "2e", 0, 0.5, 0.5], ["Ga", "2g", 0, 0, 0.2263], ["Ga", "2h", 0.5, 0.5, 0.1985], ["Ga", "4j", 0.283, 0.283, 0], ["Ga", "8r", 0.2539, 0.2539, 0.3828]], "relaxed_in": "r²SCAN", "starting_structure": "a calculated one from the Alexandria database"}, "ground_state": {"method": "r²SCAN", "program": "dft", "energy_above_hull_meV_per_atom": 17, "magnetic_order": "none"}, "notes_on_the_results": {"notes": ["The plasma frequency is 4.10 eV in the ab plane and 2.28 along c, with a root mean square of 3.60. On their own k-mesh, these sums have 0.29 states per eV and atom at the Fermi level.", "The resistivity times λ is 18.1 × 10⁻¹⁶ Ω m² in the ab plane and 49.2 along c, with a harmonic mean of 23.0."]}, "run_times": {"this_property": ["r²SCAN single point with band energies, 13 runs (23 atoms, 128 k-points): from 12 s (bands at 30 k-points) to 2.6 min (bands at 771 k-points) on 16 vCPUs (Intel Xeon), summing to 21 min.", "BoltzTraP2, band interpolation and Boltzmann transport, 6 runs (23 atoms, 8 bands): from 5 s (65 irreducible k-points) to 48 s (2,312 irreducible k-points) on 4 vCPUs (AMD EPYC), summing to 85 s.", "Together these used 5.7 vCPU-hours."]}}